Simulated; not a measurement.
{"material": "amorphous Hf₀.₇B₀.₃O₁.₈₅ on GaP", "family": "amorphous insulators on silicon, germanium and other cubic channels", "design": {"channel": "GaP", "host": "Hf", "guest": "B", "share": 0.3, "nitrogen": 0}, "what": "one periodic stack of amorphous Hf₀.₇B₀.₃O₁.₈₅ and GaP(001), with two interfaces", "formula": "Ga48Hf28B12O86P40", "method": "A stack is periodic, with two abrupt interfaces on GaP(001), and has no native oxide, interlayer, hydrogen or fixed charge. Both of the channel's faces end in Ga. The insulator has just enough extra anions to take the electrons of the faces' cut bonds. The insulator was melted and quenched between the faces by the learned potential PET-MAD, with every mass set to 25 u, under restraints that keep the channel whole, its back bonds free of anions, the anions apart and the film unpolarised. Then r²SCAN relaxed it for up to about eight steps at one k-point, with the channel's inner planes held, and lined up the two sides by the potentials at their atoms. The insulator's edges are medians over 6 cells of the glass alone, which PET-MAD quenched and r²SCAN relaxed. They are from PBE0 with 1/ε∞ of exact exchange, in one snapshot of PET-MAD's zero-point and 300 K vibrations. The channel's edges are HSE06's at r²SCAN's lattice, with the valence edge raised as spin–orbit coupling raises r²SCAN's. The code is our DFT code, but for the channel's lattice and spin–orbit shift and the glass's ε∞, which are VASP's.", "check_against_measurements": {"summary": "This method failed its check, against internal photoemission from one group on 12 channels and photoemission from seven groups on silicon. Between channels, a change in the insulator's conduction edge over the channel's valence edge was 0.68 eV off (root mean square), where 0.5 was allowed and predicting no change gives 0.70. A change of insulator was 0.69 eV off for electrons, against 0.64, and 0.87 for holes, against 0.92. Without silica, both were about twice as far off as predicting no change. Against internal photoemission, the conduction edges of insulators other than silica lay 0.5 eV too low on silicon, on average, and 0.5 eV too high on germanium. Barriers for holes were 0.7 eV too high on average, and Al₂O₃'s and HfO₂'s on silicon 0.9 to 2.3 eV too high. Nine of the alloy channels weren't compared, SiGe among them. The channel's gap, which the barrier for electrons subtracts, is unchecked, as are the density, the permittivity and the bonds.", "properties": {}}, "caveats": ["The potential feels no long-range field, and it sets where the ions near the interface end up, and so the interface's dipole. Melting eight pairs again in r²SCAN moved their mean barriers by up to 0.7 eV, and the standard errors leave that out.", "A stack has a gap if r²SCAN gives it over 0.3 eV at its one k-point. The others are averaged in, and the mean is unsound if they are the majority.", "By our own rule, a cell is partly crystallised if its cations' strongest Bragg peak is over half a perfect crystal's. Glassy ones have 0.15 to 0.4 of it, and some lie between.", "The hybrid's gaps of these glasses can miss those of real films by about 2 eV either way. Silica's is 9.9 eV against a measured 8.9 (Afanas'ev and Stesmans, 2000)."], "this_stack": {"electron_barrier_ev": 1.454, "hole_barrier_ev": 3.123, "r2scan_gap_at_one_k_point_ev": 2.349}, "mean_of_all_stacks": {"electron_barrier_ev": 1.856, "hole_barrier_ev": 2.72, "percent_with_a_gap": 100.0}, "partly_crystallised": false, "strongest_bragg_peak_of_the_cations": 0.205, "mean_atom_of_the_channel_faces": {"bonds_to_insulator_anions": 2.125, "bonds_to_insulator_cations": 0.062, "bonds_along_the_face": 0.0, "share_with_under_four_bonds": 0.0}, "largest_force_left_ev_angstrom": 0.081, "quench_ps": 13.8, "structure_from_learned_potential": {"lattice_angstrom": [[10.9, 0.0, 0.0], [0.0, 10.9, 0.0], [0.0, 0.0, 31.301]], "sites_fractional": [["Ga", 0.0046, 0.9878, 0.4259], ["Ga", 0.2336, 0.2011, 0.4387], ["Ga", 0.9857, 0.5032, 0.4342], ["Ga", 0.2599, 0.7805, 0.4301], ["Ga", 0.4856, 0.985, 0.4281], ["Ga", 0.7908, 0.2761, 0.4403], ["Ga", 0.5075, 0.5049, 0.4389], ["Ga", 0.7813, 0.7547, 0.4419], ["P", 0.1319, 0.3703, 0.3994], ["P", 0.3732, 0.1237, 0.3878], ["P", 0.1266, 0.8711, 0.3818], ["P", 0.3725, 0.6234, 0.396], ["P", 0.628, 0.3703, 0.3967], ["P", 0.8735, 0.1255, 0.3927], ["P", 0.6362, 0.8683, 0.3953], ["P", 0.8694, 0.6253, 0.3892], ["Ga", 0.0043, 0.2513, 0.3505], ["Ga", 0.2523, 0.003, 0.3441], ["Ga", 0.994, 0.7436, 0.3454], ["Ga", 0.249, 0.496, 0.3511], ["Ga", 0.5038, 0.254, 0.3493], ["Ga", 0.7482, 0.0004, 0.3492], ["Ga", 0.5035, 0.7473, 0.3505], ["Ga", 0.743, 0.4961, 0.3492], ["P", 0.125, 0.125, 0.3047], ["P", 0.375, 0.375, 0.3047], ["P", 0.125, 0.625, 0.3047], ["P", 0.375, 0.875, 0.3047], ["P", 0.625, 0.125, 0.3047], ["P", 0.875, 0.375, 0.3047], ["P", 0.625, 0.625, 0.3047], ["P", 0.875, 0.875, 0.3047], ["Ga", 0.0, 0.0, 0.2612], ["Ga", 0.25, 0.25, 0.2612], ["Ga", 0.0, 0.5, 0.2612], ["Ga", 0.25, 0.75, 0.2612], ["Ga", 0.5, 0.0, 0.2612], ["Ga", 0.75, 0.25, 0.2612], ["Ga", 0.5, 0.5, 0.2612], ["Ga", 0.75, 0.75, 0.2612], ["P", 0.125, 0.375, 0.2176], ["P", 0.375, 0.125, 0.2176], ["P", 0.125, 0.875, 0.2176], ["P", 0.375, 0.625, 0.2176], ["P", 0.625, 0.375, 0.2176], ["P", 0.875, 0.125, 0.2176], ["P", 0.625, 0.875, 0.2176], ["P", 0.875, 0.625, 0.2176], ["Ga", 0.0, 0.25, 0.1741], ["Ga", 0.25, 0.0, 0.1741], ["Ga", 0.0, 0.75, 0.1741], ["Ga", 0.25, 0.5, 0.1741], ["Ga", 0.5, 0.25, 0.1741], ["Ga", 0.75, 0.0, 0.1741], ["Ga", 0.5, 0.75, 0.1741], ["Ga", 0.75, 0.5, 0.1741], ["P", 0.125, 0.125, 0.1306], ["P", 0.375, 0.375, 0.1306], ["P", 0.125, 0.625, 0.1306], ["P", 0.375, 0.875, 0.1306], ["P", 0.625, 0.125, 0.1306], ["P", 0.875, 0.375, 0.1306], ["P", 0.625, 0.625, 0.1306], ["P", 0.875, 0.875, 0.1306], ["Ga", 0.0022, 0.9981, 0.0908], ["Ga", 0.2549, 0.2478, 0.0857], ["Ga", 0.0009, 0.4943, 0.0873], ["Ga", 0.261, 0.743, 0.0887], ["Ga", 0.5087, 0.9919, 0.0847], ["Ga", 0.7502, 0.249, 0.0845], ["Ga", 0.4994, 0.5009, 0.0841], ["Ga", 0.7567, 0.7426, 0.0872], ["P", 0.1334, 0.3791, 0.0416], ["P", 0.3735, 0.1111, 0.0414], ["P", 0.1283, 0.8686, 0.0514], ["P", 0.3772, 0.6316, 0.0393], ["P", 0.6259, 0.3791, 0.0391], ["P", 0.8849, 0.1132, 0.0448], ["P", 0.6481, 0.8702, 0.0391], ["P", 0.8597, 0.5992, 0.0456], ["Ga", 0.0184, 0.2345, 0.0048], ["Ga", 0.2175, 0.9981, 0.0018], ["Ga", 0.0046, 0.7234, 0.0195], ["Ga", 0.2339, 0.5255, 0.9948], ["Ga", 0.5206, 0.2268, 0.0016], ["Ga", 0.8197, 0.9575, 0.9967], ["Ga", 0.5248, 0.7406, 0.9959], ["Ga", 0.7068, 0.5029, 0.9795], ["O", 0.3475, 0.6731, 0.9232], ["Hf", 0.7478, 0.2174, 0.5475], ["O", 0.9251, 0.6869, 0.8947], ["O", 0.4785, 0.8685, 0.9567], ["O", 0.7631, 0.5705, 0.8767], ["Hf", 0.5282, 0.2332, 0.7835], ["O", 0.7694, 0.6866, 0.6411], ["Hf", 0.5886, 0.0225, 0.9367], ["O", 0.9014, 0.8909, 0.6645], ["O", 0.8257, 0.8255, 0.8243], ["Hf", 0.7803, 0.2269, 0.9299], ["O", 0.4885, 0.4281, 0.7686], ["O", 0.9995, 0.6884, 0.7824], ["O", 0.6734, 0.0395, 0.6322], ["B", 0.9855, 0.0428, 0.5581], ["B", 0.1818, 0.8673, 0.8451], ["Hf", 0.8905, 0.2384, 0.8301], ["O", 0.453, 0.4446, 0.4894], ["O", 0.6771, 0.8596, 0.5955], ["Hf", 0.1588, 0.6504, 0.8125], ["O", 0.8193, 0.8102, 0.727], ["O", 0.0062, 0.7219, 0.6971], ["O", 0.6839, 0.3355, 0.6397], ["Hf", 0.7444, 0.9372, 0.7715], ["O", 0.4815, 0.6757, 0.7432], ["O", 0.8458, 0.549, 0.5798], ["B", 0.8422, 0.6005, 0.9101], ["Hf", 0.504, 0.4301, 0.6479], ["Hf", 0.6826, 0.4594, 0.7571], ["O", 0.81, 0.3331, 0.8752], ["Hf", 0.4754, 0.1115, 0.5225], ["O", 0.352, 0.9035, 0.4556], ["O", 0.595, 0.8522, 0.7935], ["O", 0.8874, 0.397, 0.4603], ["B", 0.4099, 0.2627, 0.7013], ["O", 0.7868, 0.0045, 0.9398], ["O", 0.5157, 0.5737, 0.8634], ["O", 0.1719, 0.5369, 0.751], ["O", 0.8438, 0.0557, 0.8143], ["O", 0.6159, 0.6327, 0.4557], ["O", 0.0885, 0.0003, 0.547], ["O", 0.4602, 0.3603, 0.8814], ["O", 0.4343, 0.0127, 0.8956], ["O", 0.1137, 0.6486, 0.9771], ["O", 0.1509, 0.8109, 0.4805], ["O", 0.9382, 0.8355, 0.9783], ["Hf", 0.0519, 0.7698, 0.9306], ["Hf", 0.099, 0.0719, 0.9104], ["B", 0.8999, 0.2249, 0.7245], ["O", 0.9906, 0.9164, 0.8972], ["O", 0.2077, 0.4771, 0.8551], ["O", 0.5582, 0.261, 0.5474], ["Hf", 0.3514, 0.512, 0.8955], ["O", 0.9308, 0.1349, 0.8851], ["B", 0.0369, 0.7571, 0.4705], ["O", 0.2971, 0.4422, 0.9494], ["O", 0.4527, 0.1707, 0.9505], ["O", 0.3656, 0.9803, 0.5436], ["O", 0.7445, 0.7335, 0.5032], ["O", 0.1202, 0.0757, 0.4571], ["O", 0.6378, 0.048, 0.5568], ["O", 0.6678, 0.3413, 0.8136], ["Hf", 0.709, 0.6808, 0.5789], ["Hf", 0.5299, 0.9816, 0.8387], ["O", 0.1807, 0.8353, 0.8043], ["O", 0.1085, 0.1088, 0.9751], ["Hf", 0.2306, 0.9814, 0.5026], ["O", 0.1703, 0.7601, 0.8735], ["O", 0.3584, 0.3783, 0.6954], ["O", 0.9211, 0.2804, 0.9615], ["O", 0.2101, 0.2061, 0.8969], ["B", 0.6393, 0.6663, 0.4964], ["O", 0.6103, 0.5439, 0.6056], ["Hf", 0.9993, 0.5699, 0.7302], ["O", 0.6611, 0.2756, 0.734], ["Hf", 0.5072, 0.6899, 0.8119], ["O", 0.4295, 0.1497, 0.8299], ["O", 0.7188, 0.4203, 0.5355], ["O", 0.4315, 0.5928, 0.6794], ["Hf", 0.787, 0.4992, 0.6479], ["O", 0.6471, 0.1379, 0.888], ["O", 0.9419, 0.8403, 0.4582], ["B", 0.8217, 0.4367, 0.5607], ["O", 0.051, 0.3217, 0.8372], ["O", 0.3386, 0.6163, 0.8002], ["O", 0.4901, 0.2352, 0.6681], ["O", 0.0144, 0.5376, 0.8402], ["O", 0.8457, 0.5575, 0.9496], ["O", 0.8817, 0.0825, 0.568], ["Hf", 0.3596, 0.5264, 0.7397], ["O", 0.8774, 0.3335, 0.574], ["Hf", 0.3852, 0.1972, 0.892], ["Hf", 0.8282, 0.9618, 0.8721], ["O", 0.8603, 0.5036, 0.7692], ["O", 0.5736, 0.6371, 0.5326], ["O", 0.6965, 0.0112, 0.7123], ["O", 0.5544, 0.069, 0.4711], ["O", 0.2005, 0.9108, 0.9463], ["O", 0.5977, 0.6209, 0.9664], ["O", 0.3103, 0.1576, 0.4914], ["O", 0.9286, 0.2469, 0.7626], ["Hf", 0.7176, 0.8696, 0.6662], ["O", 0.9295, 0.4686, 0.683], ["O", 0.4048, 0.1977, 0.7374], ["O", 0.207, 0.9748, 0.865], ["O", 0.8671, 0.1977, 0.6871], ["O", 0.6755, 0.609, 0.7983], ["O", 0.6659, 0.3784, 0.936], ["Hf", 0.3472, 0.845, 0.9092], ["O", 0.4228, 0.8241, 0.848], ["O", 0.6216, 0.0765, 0.7909], ["O", 0.5626, 0.7778, 0.6812], ["O", 0.6629, 0.148, 0.9798], ["O", 0.0305, 0.6351, 0.4696], ["O", 0.4151, 0.416, 0.5953], ["B", 0.6606, 0.9849, 0.5924], ["Hf", 0.6388, 0.427, 0.8732], ["Hf", 0.6746, 0.1808, 0.679], ["O", 0.6503, 0.9079, 0.8811], ["B", 0.0878, 0.4363, 0.8463], ["O", 0.6612, 0.5093, 0.6962], ["Hf", 0.5277, 0.4457, 0.546], ["B", 0.9195, 0.81, 0.6966], ["O", 0.7739, 0.1905, 0.4897], ["Hf", 0.8539, 0.6426, 0.8209], ["B", 0.4999, 0.6879, 0.6993]]}, "structure_after_r2scan": {"lattice_angstrom": [[10.9, 0.0, 0.0], [0.0, 10.9, 0.0], [0.0, 0.0, 31.301]], "sites_fractional": [["Ga", 0.0012, 0.9901, 0.4256], ["Ga", 0.2277, 0.2073, 0.4375], ["Ga", 0.9842, 0.5077, 0.4347], ["Ga", 0.2578, 0.7845, 0.4312], ["Ga", 0.4821, 0.9894, 0.4289], ["Ga", 0.7866, 0.2828, 0.439], ["Ga", 0.5063, 0.5137, 0.4378], ["Ga", 0.778, 0.7596, 0.4414], ["P", 0.1293, 0.3747, 0.399], ["P", 0.3701, 0.1265, 0.3878], ["P", 0.1249, 0.8725, 0.3822], ["P", 0.3705, 0.6294, 0.3955], ["P", 0.6252, 0.375, 0.3963], ["P", 0.8709, 0.1286, 0.3928], ["P", 0.634, 0.873, 0.3958], ["P", 0.8679, 0.6286, 0.3892], ["Ga", 0.0038, 0.2522, 0.3504], ["Ga", 0.2521, 0.0029, 0.3443], ["Ga", 0.9944, 0.744, 0.3453], ["Ga", 0.2491, 0.4976, 0.3507], ["Ga", 0.503, 0.2542, 0.349], ["Ga", 0.7481, 0.0015, 0.349], ["Ga", 0.5038, 0.7499, 0.3503], ["Ga", 0.7438, 0.4973, 0.3488], ["P", 0.125, 0.125, 0.3047], ["P", 0.375, 0.375, 0.3047], ["P", 0.125, 0.625, 0.3047], ["P", 0.375, 0.875, 0.3047], ["P", 0.625, 0.125, 0.3047], ["P", 0.875, 0.375, 0.3047], ["P", 0.625, 0.625, 0.3047], ["P", 0.875, 0.875, 0.3047], ["Ga", 0.0, 0.0, 0.2612], ["Ga", 0.25, 0.25, 0.2612], ["Ga", 0.0, 0.5, 0.2612], ["Ga", 0.25, 0.75, 0.2612], ["Ga", 0.5, 0.0, 0.2612], ["Ga", 0.75, 0.25, 0.2612], ["Ga", 0.5, 0.5, 0.2612], ["Ga", 0.75, 0.75, 0.2612], ["P", 0.125, 0.375, 0.2176], ["P", 0.375, 0.125, 0.2176], ["P", 0.125, 0.875, 0.2176], ["P", 0.375, 0.625, 0.2176], ["P", 0.625, 0.375, 0.2176], ["P", 0.875, 0.125, 0.2176], ["P", 0.625, 0.875, 0.2176], ["P", 0.875, 0.625, 0.2176], ["Ga", 0.0, 0.25, 0.1741], ["Ga", 0.25, 0.0, 0.1741], ["Ga", 0.0, 0.75, 0.1741], ["Ga", 0.25, 0.5, 0.1741], ["Ga", 0.5, 0.25, 0.1741], ["Ga", 0.75, 0.0, 0.1741], ["Ga", 0.5, 0.75, 0.1741], ["Ga", 0.75, 0.5, 0.1741], ["P", 0.125, 0.125, 0.1306], ["P", 0.375, 0.375, 0.1306], ["P", 0.125, 0.625, 0.1306], ["P", 0.375, 0.875, 0.1306], ["P", 0.625, 0.125, 0.1306], ["P", 0.875, 0.375, 0.1306], ["P", 0.625, 0.625, 0.1306], ["P", 0.875, 0.875, 0.1306], ["Ga", 0.9986, 0.0016, 0.0906], ["Ga", 0.2518, 0.2508, 0.0863], ["Ga", 0.9982, 0.4972, 0.0873], ["Ga", 0.2578, 0.746, 0.0887], ["Ga", 0.5058, 0.9944, 0.0853], ["Ga", 0.7462, 0.2526, 0.0846], ["Ga", 0.4969, 0.5043, 0.0843], ["Ga", 0.7527, 0.7458, 0.0869], ["P", 0.1311, 0.3842, 0.0418], ["P", 0.3695, 0.1141, 0.0427], ["P", 0.1241, 0.8717, 0.0513], ["P", 0.3745, 0.637, 0.0388], ["P", 0.625, 0.3862, 0.0391], ["P", 0.8804, 0.1181, 0.0446], ["P", 0.6443, 0.8761, 0.039], ["P", 0.8558, 0.6019, 0.0447], ["Ga", 0.0124, 0.2427, 0.0052], ["Ga", 0.2123, 0.0047, 0.0029], ["Ga", 0.9974, 0.731, 0.0187], ["Ga", 0.2258, 0.535, 0.9955], ["Ga", 0.5168, 0.2324, 0.0041], ["Ga", 0.8114, 0.9669, 0.9955], ["Ga", 0.5195, 0.7501, 0.9949], ["Ga", 0.7122, 0.5192, 0.9804], ["O", 0.3473, 0.6887, 0.9261], ["Hf", 0.7378, 0.2393, 0.5464], ["O", 0.9147, 0.7035, 0.8901], ["O", 0.4762, 0.8829, 0.9565], ["O", 0.7548, 0.5798, 0.8753], ["Hf", 0.5149, 0.2541, 0.7836], ["O", 0.7578, 0.7102, 0.6397], ["Hf", 0.5814, 0.0385, 0.936], ["O", 0.8878, 0.918, 0.6638], ["O", 0.8096, 0.8388, 0.8226], ["Hf", 0.7737, 0.2404, 0.9301], ["O", 0.4734, 0.4505, 0.7646], ["O", 0.9871, 0.7074, 0.7827], ["O", 0.6621, 0.062, 0.6316], ["B", 0.9763, 0.0594, 0.5561], ["B", 0.1758, 0.8751, 0.8464], ["Hf", 0.8989, 0.2456, 0.8317], ["O", 0.4446, 0.458, 0.4879], ["O", 0.663, 0.8816, 0.5948], ["Hf", 0.1476, 0.6629, 0.8117], ["O", 0.8072, 0.8331, 0.726], ["O", 0.998, 0.7526, 0.6974], ["O", 0.677, 0.3556, 0.6381], ["Hf", 0.729, 0.9573, 0.771], ["O", 0.4635, 0.7, 0.7419], ["O", 0.8326, 0.571, 0.5786], ["B", 0.8354, 0.6157, 0.9073], ["Hf", 0.4926, 0.4533, 0.6468], ["Hf", 0.668, 0.4793, 0.7557], ["O", 0.7986, 0.3367, 0.8708], ["Hf", 0.4658, 0.1281, 0.5216], ["O", 0.3486, 0.9083, 0.4565], ["O", 0.5786, 0.8719, 0.792], ["O", 0.8851, 0.4006, 0.46], ["B", 0.3992, 0.2869, 0.7006], ["O", 0.7788, 0.0153, 0.9376], ["O", 0.5066, 0.5881, 0.8619], ["O", 0.1576, 0.5601, 0.749], ["O", 0.8365, 0.0688, 0.8139], ["O", 0.6176, 0.6391, 0.4557], ["O", 0.0771, 0.0121, 0.5449], ["O", 0.4512, 0.3809, 0.8871], ["O", 0.4254, 0.0269, 0.8955], ["O", 0.1068, 0.6573, 0.9763], ["O", 0.1462, 0.8163, 0.4809], ["O", 0.9293, 0.8431, 0.9772], ["Hf", 0.0417, 0.7762, 0.9302], ["Hf", 0.0971, 0.0793, 0.9122], ["B", 0.8921, 0.2473, 0.7259], ["O", 0.9884, 0.9252, 0.8966], ["O", 0.1972, 0.5004, 0.8561], ["O", 0.5472, 0.2803, 0.5462], ["Hf", 0.3418, 0.5314, 0.8965], ["O", 0.929, 0.1427, 0.8856], ["B", 0.0329, 0.7616, 0.4708], ["O", 0.283, 0.4562, 0.9485], ["O", 0.4419, 0.1778, 0.9539], ["O", 0.3585, 0.9963, 0.5435], ["O", 0.7365, 0.7467, 0.5043], ["O", 0.1165, 0.0808, 0.4558], ["O", 0.6296, 0.0701, 0.5563], ["O", 0.6385, 0.3708, 0.8133], ["Hf", 0.6959, 0.7028, 0.5774], ["Hf", 0.511, 0.999, 0.8368], ["O", 0.1718, 0.8471, 0.8051], ["O", 0.1036, 0.1164, 0.9766], ["Hf", 0.2252, 0.9899, 0.5021], ["O", 0.1652, 0.7673, 0.874], ["O", 0.3444, 0.4002, 0.6932], ["O", 0.9156, 0.2916, 0.9618], ["O", 0.2079, 0.212, 0.8989], ["B", 0.6321, 0.6789, 0.4962], ["O", 0.5993, 0.5654, 0.6049], ["Hf", 0.9869, 0.5977, 0.7286], ["O", 0.6513, 0.2951, 0.7342], ["Hf", 0.4945, 0.7057, 0.811], ["O", 0.4185, 0.1719, 0.8306], ["O", 0.7069, 0.4417, 0.5342], ["O", 0.4197, 0.6165, 0.6776], ["Hf", 0.7751, 0.5224, 0.6462], ["O", 0.6202, 0.1744, 0.8925], ["O", 0.9378, 0.844, 0.4581], ["B", 0.812, 0.4588, 0.5586], ["O", 0.0566, 0.3315, 0.8396], ["O", 0.3266, 0.6313, 0.799], ["O", 0.4829, 0.2598, 0.6683], ["O", 0.002, 0.5438, 0.8368], ["O", 0.8461, 0.5795, 0.9474], ["O", 0.8749, 0.1038, 0.5667], ["Hf", 0.3449, 0.5489, 0.7371], ["O", 0.8718, 0.3565, 0.5702], ["Hf", 0.3841, 0.2135, 0.8948], ["Hf", 0.8275, 0.9685, 0.8703], ["O", 0.8463, 0.5253, 0.7661], ["O", 0.5598, 0.6555, 0.5313], ["O", 0.683, 0.0342, 0.7118], ["O", 0.5467, 0.0781, 0.4715], ["O", 0.192, 0.9185, 0.9472], ["O", 0.5966, 0.631, 0.9664], ["O", 0.302, 0.1681, 0.4904], ["O", 0.923, 0.2667, 0.764], ["Hf", 0.7043, 0.8919, 0.665], ["O", 0.9182, 0.4978, 0.681], ["O", 0.3928, 0.2216, 0.7367], ["O", 0.2039, 0.9815, 0.8664], ["O", 0.8582, 0.2236, 0.6884], ["O", 0.663, 0.6315, 0.7959], ["O", 0.6725, 0.3966, 0.9369], ["Hf", 0.341, 0.8594, 0.9104], ["O", 0.4147, 0.8355, 0.849], ["O", 0.6095, 0.0971, 0.7911], ["O", 0.5497, 0.802, 0.6808], ["O", 0.6596, 0.1583, 0.9801], ["O", 0.025, 0.6395, 0.4706], ["O", 0.4037, 0.437, 0.5946], ["B", 0.6497, 0.0071, 0.5919], ["Hf", 0.6275, 0.4388, 0.8743], ["Hf", 0.666, 0.2036, 0.6784], ["O", 0.6428, 0.9425, 0.8771], ["B", 0.0818, 0.4505, 0.8464], ["O", 0.6472, 0.5286, 0.6945], ["Hf", 0.5153, 0.4637, 0.5448], ["B", 0.908, 0.8372, 0.6958], ["O", 0.7589, 0.2046, 0.4893], ["Hf", 0.8405, 0.656, 0.8191], ["B", 0.4859, 0.7116, 0.6983]]}, "definitions": "The barrier for holes is the channel's valence edge less the insulator's, and that for electrons is the insulator's conduction edge less the channel's. By our own rule, the glass's valence edge passes over one filled level for every 20 anions, which in oxides usually puts it 0.2 to 0.7 eV under the highest, and with nitrogen can put it further. Its conduction edge passes over up to as many empty levels that are spread over fewer than ten atoms.", "run_times": ["r²SCAN and HSE06 on the channel's crystal in our DFT code (8 atoms): 15 s on 16 vCPUs (AMD EPYC).", "melt, quench and vibrations of the glass with PET-MAD, 6 runs (114 atoms): 2,538 to 2,713 s each on 4 vCPUs (AMD EPYC).", "r²SCAN relaxation of the glass in our DFT code, 6 runs (114 atoms): 170 to 969 s each on 16 vCPUs (AMD EPYC, Intel Xeon).", "levels of the glass in our DFT code, once with HSE06 and twice with dielectric-dependent PBE0, 6 runs (114 atoms): 505 to 909 s each on 16 vCPUs (AMD EPYC, Intel Xeon).", "melt and quench of the insulator on the channel with PET-MAD, 10 runs (214 atoms): 488 to 1,560 s each on 16 vCPUs (AMD EPYC, Intel Xeon).", "r²SCAN relaxation of the stack in our DFT code, 10 runs (214 atoms): 179 to 693 s each on 16 vCPUs (AMD EPYC, Intel Xeon)."]}